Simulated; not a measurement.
{"material": "amorphous Ge₂₅In₁₄Se₃₂Te₂₉", "family": "infrared chalcogenide glasses", "design": {"base": "Se", "second": "Ge", "second_percent": 25, "third": "Te", "third_percent": 29, "fourth": "In", "fourth_percent": 14}, "nominal_atomic_percent": {"Ge": 25.0, "In": 14.0, "Se": 32.0, "Te": 29.0}, "method": "One cell of this glass, which learned potentials quenched from the melt and DFT then relaxed. One cell's values scatter about the glass's. The melts were cooled under a load, which was chosen to bring six trial glasses near their measured densities. So fast a quench leaves more disorder than a real glass has, and the composition may really crystallise or unmix. VASP then calculated the cells in r²SCAN+rVV10 at one k-point, without spin. A cell counts as relaxed if no force is over 0.15 eV/Å. A learned potential proposes how the ions follow a strain or a field, and directions in which it slides are pinned. That can leave one cell's modulus a fifth too high. The moduli are Voigt's averages, an upper bound. Neighbours are counted within 0.4 Å of the sum of their covalent radii but not across four-membered rings, and their means are over the atoms. The mean bond length averages each kind of bond's median. The formation energy is from the elements' crystals and molecules, whose runs had their own cutoff and k-meshes, with no correction. The electrons' responses are plain r²SCAN's. The spectrum is of independent electrons on a finer mesh, with the empty bands raised by HSE06's shift. Tauc's line is fitted where α is 100,000 to 400,000 per cm. The index is at 1550 nm, from that spectrum alone. The index leaves out the defects' absorption, below the Tauc gap or under 0.25 eV in r²SCAN. A nearly gapless cell's index can be a fifth from the others'.", "check_against_measurements": {"summary": "Against measurements on chalcogenide films and glasses, this method's mean error, and its root-mean-square error in a change, were: density 3% low and 4% (32 cases, and 1 with no value); Young's modulus 14% low and 20% (32 cases); index 7% high and 11% (18 cases); dielectric constant κ 4% high and 24% (8 cases, and 2 with no value); Tauc gap 22% low and 29% (27 cases). Over amorphous materials of all sorts, they were 1% high and 2% for 50 bond lengths, and 1% high and 13% for 53 coordination numbers. Between like materials the Tauc gap did no better than predicting no change. There were too few cases to judge dielectric constant κ. No formation energy or thermal conductivity was compared.", "properties": {"density": {"bar": "met", "least_change_taken_as_resolved": "10%"}, "Young's modulus": {"bar": "missed, with an error in a change of 20%, against a bar of 13% and 44% for predicting no change", "least_change_taken_as_resolved": "22%"}, "refractive index": {"bar": "missed, with an error in a change of 11%, against a bar of 3.5% and 22% for predicting no change", "least_change_taken_as_resolved": "13%"}, "mean bond length": {"bar": "missed, with an error in a change of 2.7% among films, against a bar of 2% and 22% for predicting no change", "least_change_taken_as_resolved": "4%"}, "mean coordination number": {"bar": "missed, with an error in a change of 13% (15% among films), against a bar of 10% and 69% for predicting no change", "least_change_taken_as_resolved": "17%"}}, "failed": {"Tauc gap, between like materials": "an error in a change of 29%, against a bar of 9% and 24% for predicting no change"}}, "atoms_in_the_cell": {"Ge": 25, "In": 14, "Se": 32, "Te": 29}, "density_g_per_cm3": 5.136, "youngs_modulus_gpa": 26.43, "mean_coordination": 3.0, "mean_bond_length_angstrom": 2.625, "formation_energy_ev_per_atom": -0.209, "refractive_index": 3.39, "tauc_gap_ev": 0.937, "bulk_modulus_gpa": 18.932, "shear_modulus_gpa": 10.428, "electronic_dielectric_constant": 10.045, "hse06_gap_between_levels_at_gamma_ev": 0.765, "failures": ["It gave no ions' response. The learned potential, which proposes the ions' moves, kept sliding into other minima."], "structure_from_the_learned_potential": {"cubic_cell_side_angstrom": 14.532, "positions_angstrom": {"Ge": [[1.696, 9.526, 9.043], [11.948, 6.439, 0.448], [0.799, 1.992, 8.34], [4.399, 3.077, 8.173], [5.302, 4.425, 10.033], [13.653, 12.166, 11.835], [11.845, 7.015, 3.86], [8.632, 10.376, 9.234], [6.603, 3.674, 13.834], [3.772, 7.599, 4.438], [11.49, 0.631, 5.981], [5.156, 10.969, 9.716], [3.072, 13.964, 6.269], [6.284, 11.987, 14.479], [13.892, 1.189, 11.849], [11.46, 5.015, 6.48], [11.762, 4.205, 12.07], [9.472, 4.531, 3.35], [13.458, 4.53, 10.264], [3.793, 5.665, 13.034], [13.445, 13.107, 14.181], [6.286, 14.221, 8.296], [4.299, 11.678, 13.12], [8.547, 0.918, 8.004], [0.963, 9.332, 5.367]], "In": [[2.591, 3.823, 4.801], [12.515, 8.82, 7.252], [7.63, 4.445, 7.302], [14.351, 14.095, 3.7], [2.16, 5.693, 1.939], [11.204, 12.536, 2.223], [8.646, 12.585, 5.518], [14.494, 7.776, 12.048], [4.386, 10.73, 2.552], [8.475, 10.295, 2.399], [4.557, 10.483, 6.417], [9.847, 11.329, 13.283], [3.015, 13.788, 0.55], [10.296, 7.582, 11.285]], "Se": [[3.367, 5.675, 10.723], [6.072, 12.947, 6.214], [3.597, 13.84, 12.525], [14.458, 10.559, 7.636], [0.106, 0.647, 14.075], [2.155, 8.254, 2.897], [9.638, 5.126, 11.765], [5.188, 2.918, 1.12], [4.451, 5.443, 3.707], [5.679, 9.076, 4.313], [8.986, 2.992, 8.937], [3.146, 11.623, 8.572], [14.232, 6.711, 9.716], [11.735, 4.186, 4.081], [12.822, 4.384, 14.217], [8.965, 0.924, 5.65], [6.614, 12.761, 10.216], [11.178, 13.701, 14.368], [8.675, 12.905, 2.9], [2.871, 8.091, 6.621], [11.875, 0.367, 3.525], [0.543, 4.287, 3.366], [10.586, 10.07, 0.956], [12.13, 8.114, 13.183], [5.81, 2.794, 6.334], [6.277, 9.419, 8.329], [6.488, 9.747, 0.826], [13.462, 7.311, 2.007], [8.029, 13.169, 13.535], [4.542, 9.806, 11.671], [6.683, 6.064, 9.124], [14.415, 13.927, 10.385]], "Te": [[8.342, 2.28, 2.537], [12.803, 3.057, 8.169], [5.848, 2.482, 11.666], [8.919, 2.667, 14.439], [8.354, 6.011, 5.145], [10.227, 13.946, 9.246], [2.026, 7.334, 13.962], [10.116, 7.999, 8.476], [8.181, 9.331, 11.775], [11.513, 11.03, 11.047], [13.666, 6.598, 5.967], [2.138, 4.29, 7.513], [0.406, 14.462, 6.435], [0.962, 3.19, 11.296], [3.783, 1.308, 4.245], [3.795, 0.668, 8.94], [8.939, 9.582, 5.092], [1.759, 1.118, 2.255], [5.473, 13.41, 1.992], [9.506, 6.426, 1.461], [11.076, 12.527, 7.011], [11.347, 1.688, 11.8], [2.499, 11.607, 4.605], [3.01, 3.534, 14.454], [14.011, 11.816, 1.969], [2.523, 10.948, 0.373], [11.661, 10.089, 4.683], [6.23, 6.253, 13.69], [1.023, 10.413, 11.595]]}}, "structure_relaxed_by_dft": {"cubic_cell_side_angstrom": 14.612, "positions_angstrom": {"Ge": [[1.731, 9.646, 9.073], [12.159, 6.518, 0.432], [0.788, 2.021, 8.375], [4.469, 3.057, 8.221], [5.362, 4.44, 10.058], [13.554, 12.406, 11.693], [12.03, 7.034, 3.841], [8.695, 10.439, 9.361], [6.512, 3.668, 13.931], [3.881, 7.608, 4.546], [11.49, 0.66, 5.939], [5.185, 11.07, 9.839], [3.068, 14.105, 6.286], [6.206, 11.94, 0.013], [13.99, 1.188, 11.885], [11.59, 5.096, 6.495], [11.846, 4.26, 12.106], [9.624, 4.583, 3.362], [13.511, 4.595, 10.277], [3.639, 5.639, 13.055], [13.675, 12.807, 14.19], [6.39, 14.298, 8.346], [4.172, 11.698, 13.275], [8.599, 0.972, 8.014], [1.022, 9.516, 5.338]], "In": [[2.673, 3.916, 4.86], [12.623, 8.866, 7.222], [7.633, 4.475, 7.279], [14.351, 14.257, 3.784], [1.968, 5.539, 1.813], [11.379, 12.591, 2.208], [8.693, 12.639, 5.514], [0.023, 7.91, 12.048], [4.207, 10.515, 2.518], [8.512, 10.361, 2.461], [4.623, 10.534, 6.502], [9.927, 11.468, 13.437], [2.959, 13.921, 0.581], [10.444, 7.725, 11.362]], "Se": [[3.432, 5.715, 10.701], [6.139, 12.996, 6.294], [3.7, 13.913, 12.647], [14.601, 10.631, 7.564], [0.118, 0.42, 14.013], [2.511, 8.344, 2.794], [9.758, 5.239, 11.805], [4.94, 2.871, 0.963], [4.732, 5.458, 4.317], [5.746, 9.127, 4.466], [9.002, 3.046, 8.963], [3.215, 11.753, 8.648], [14.24, 6.786, 9.731], [11.887, 4.197, 4.091], [12.986, 4.458, 14.23], [8.956, 0.925, 5.646], [6.716, 12.841, 10.28], [11.381, 13.684, 14.42], [8.803, 12.968, 2.9], [2.859, 8.215, 6.649], [11.888, 0.487, 3.492], [0.47, 4.113, 3.651], [10.625, 10.077, 0.989], [12.279, 8.219, 13.281], [5.9, 2.677, 6.397], [6.266, 9.491, 8.444], [6.495, 9.71, 0.898], [13.709, 7.306, 2.024], [7.957, 13.162, 13.729], [4.497, 9.881, 11.758], [6.69, 6.099, 9.093], [14.352, 14.141, 10.205]], "Te": [[8.262, 2.462, 2.615], [12.884, 3.095, 8.168], [6.062, 2.51, 11.659], [8.832, 2.723, 14.588], [8.635, 6.089, 5.254], [10.327, 14.113, 9.224], [2.112, 7.567, 13.892], [10.246, 8.057, 8.534], [8.213, 9.323, 11.862], [11.418, 11.079, 11.055], [13.83, 6.649, 5.947], [2.202, 4.272, 7.599], [0.415, 14.563, 6.496], [0.939, 3.24, 11.29], [3.721, 1.315, 4.159], [3.957, 0.632, 9.056], [8.886, 9.664, 5.207], [1.658, 1.209, 2.255], [5.367, 13.27, 2.109], [9.707, 6.465, 1.45], [11.158, 12.614, 6.981], [11.424, 1.729, 11.91], [2.629, 11.752, 4.751], [2.909, 3.27, 14.034], [14.041, 11.661, 2.836], [2.247, 11.127, 0.375], [11.649, 10.17, 4.74], [6.052, 6.231, 13.818], [0.85, 10.602, 11.481]]}}, "run_times": ["melt and quench on a learned NEP in LAMMPS, and an anneal on PET-MAD-S 1.6, 6 runs (100 atoms): 721 to 1,173 s each on 4 vCPUs (AMD EPYC, Intel Xeon).", "r²SCAN+rVV10 relaxation in VASP, 6 runs (100 atoms): 494 to 1,760 s each on 16 vCPUs (AMD EPYC, Intel Xeon).", "r²SCAN response to a field in VASP, 4 runs (100 atoms): 1,304 to 3,728 s each on 16 vCPUs (AMD EPYC, Intel Xeon).", "r²SCAN+rVV10 force constants in VASP, 3 runs (100 atoms): 373 to 969 s each on 16 vCPUs (AMD EPYC, Intel Xeon).", "r²SCAN+rVV10 elastic constants in VASP, 6 runs (100 atoms): 627 to 1,784 s each on 16 vCPUs (AMD EPYC, Intel Xeon).", "HSE06 levels in VASP, 4 runs (100 atoms): 212 to 301 s each on 16 vCPUs (AMD EPYC).", "r²SCAN optical spectrum in VASP, 4 runs (100 atoms): 442 to 633 s each on 16 vCPUs (AMD EPYC, Intel Xeon).", "r²SCAN+rVV10 force constants in VASP, with no result: 342 s on 16 vCPUs (AMD EPYC)."]}